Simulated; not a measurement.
{"formula": "TlCaMoCl6", "space_group": "P-31c", "property": "band gap", "method": {"name": "HSE06, without phonons or spin–orbit coupling", "program": "dft", "known_error": "In our one test on a magnet of a 4d or 5d metal HSE06's gap was about 2 eV wider than the measured one, and in 44 magnetic insulators of 3d metals it missed by 0.7 eV on average."}, "notes": ["Spin–orbit coupling, which is left out, may narrow this gap.", "In our tests on 202 insulators with thallium, it took 0.15 eV off the gap in the median, and up to 1.0.", "HSE06's band edges were sought on its k-mesh, at points where the ground state's bands lie at or near their edges, and where its own levels pointed to a narrower gap. So a place that symmetry doesn't fix is usually taken from those bands, and is only rough.", "Excitations within a partly filled d shell can absorb light far below this gap.", "An atomic sphere holds only a third to three quarters of a 4d or 5d ion's spin.", "Coordinates of k are in the reciprocal axes of the conventional cell.", "The remaining notes are on the crystal's structure and ground state.", "r²SCAN+U+rVV10 can choose the wrong magnetic order, or give one to a crystal that really has none."], "caution": "The crystal's structure or ground state is in some doubt; see the notes after the results.", "values": {"band_gap_eV": 3.68, "gap_type": "indirect", "valence_top_at": "K", "conduction_bottom_at": "L", "least_direct_gap_eV": 3.72, "least_direct_gap_at": "near k = (0.33, 0.33, 0.44)", "band_gap_with_spin_orbit_eV": null, "sizes_of_the_largest_moments_within_atomic_spheres_μB": {"Mo": 2.12}}, "structure": {"cell": {"a": 6.798, "c": 13.36}, "sites": [["Tl", "2b", 0, 0, 0], ["Ca", "2c", "1/3", "2/3", 0.25], ["Mo", "2d", "2/3", "1/3", 0.25], ["Cl", "12i", 0.0276, 0.3818, 0.6415]], "relaxed_in": "r²SCAN+U+rVV10 (U = 2.7 eV on Mo)", "starting_structure": "a calculated one from the Alexandria database"}, "ground_state": {"method": "r²SCAN+U+rVV10", "program": "dft", "energy_above_hull_meV_per_atom": 28, "band_gap_eV": 3.62, "band_gap_with_spin_orbit_eV": 3.54, "magnetic_order": "antiferromagnetic"}, "notes_on_the_results": {"notes": ["HSE06 with spin–orbit coupling isn't set up here for magnets. The change that the coupling makes in r²SCAN+U+rVV10 would leave a gap of 3.61 eV, but what it does to this partly filled shell there needn't hold in HSE06.", "The remaining notes are on the crystal's structure and ground state.", "The gap in r²SCAN+U+rVV10 may be too narrow, but a U on Mo or W can also open a gap in a crystal that is really a metal."]}, "run_times": {"this_property": ["HSE06 single point with band energies (18 atoms, 12 k-points, bands at 6 k-points, spin-polarised): 2.1 min on 16 vCPUs (Intel Xeon).", "PBEsol+U single point (18 atoms, 12 k-points, spin-polarised): 18 s on 4 vCPUs (Intel Xeon).", "HSE06 single point (18 atoms, 12 k-points, spin-polarised): 47 s on 16 vCPUs (Intel Xeon).", "Together these used 47 vCPU-minutes."]}}